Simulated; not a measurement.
{"formula": "LiGdSe2", "space_group": "R-3m", "property": "magnetic ground state among collinear orders", "method": {"name": "r²SCAN", "program": "dft", "known_error": "On compounds whose moments are Gd's in our tests, it told rightly whether a magnet has a net moment or is an antiferromagnet in 74 of 88, and gave a net moment to 14 of the 68 antiferromagnets. Its competing phases and elements may have used one too. Put on one zero, their energies agreed within 0.13 meV per atom in nine of ten, but about one magnetic run in fifty ended in another state."}, "notes": ["The moments are spins alone, and a site's is that within a sphere whose radius is about 0.4 of its atom's shortest bond.", "The gap in r²SCAN is typically 20 to 30% too narrow, by our tests.", "The nearest spins form triangles, whose three spins can't all be opposed. So a non-collinear order, which this search leaves out, may be lower."], "caution": "Some of these results are doubtful; see the notes after them.", "structure": {"cell": {"a": 4.107, "c": 19.494}, "sites": [["Li", "3a", 0, 0, 0], ["Gd", "3b", 0, 0, 0.5], ["Se", "6c", 0, 0, 0.2511]], "relaxed_in": "r²SCAN", "starting_structure": "a calculated one from the Materials Project"}, "values": {"magnetic_order": "antiferromagnetic", "kind_of_order_is_decided_in_this_method": true, "net_moment_μB_per_formula_unit": 0.0, "site_moments_μB": {"Gd": [6.99, -6.99]}, "list_of_orders": [{"order": "the ground state's order (spins opposed in 2/3 of the Gd–Gd pairs at 4.11 Å, 2/3 at 6.92 Å and 1/3 at 7.11 Å)", "energy_meV_per_magnetic_atom": -1.5}, {"order": "spins opposed in 2/3 of the Gd–Gd pairs at 4.11 Å, 2/3 at 6.92 Å and 2/3 at 7.11 Å", "energy_meV_per_magnetic_atom": -1.5}, {"order": "spins opposed in 2/3 of the Gd–Gd pairs at 4.11 Å, 1/3 at 6.92 Å and 1/3 at 7.11 Å", "energy_meV_per_magnetic_atom": -1.5}, {"order": "spins opposed in 2/3 of the Gd–Gd pairs at 4.11 Å, 1/3 at 6.92 Å and 2/3 at 7.11 Å", "energy_meV_per_magnetic_atom": -1.5}, {"order": "parallel spins", "energy_meV_per_magnetic_atom": 0}]}, "ground_state": {"method": "r²SCAN", "program": "dft", "energy_above_hull_meV_per_atom": 0}, "notes_on_the_results": {"notes": ["By their coarse meshes of k-points, the list's energies can be several meV off.", "Learned potentials relaxed some other structures of this formula and put them higher, and DFT didn't calculate them, so one may still be lower.", "Spins are opposed in 2/3 of the Gd–Gd pairs at 4.11 Å.", "This is the lowest state found from six collinear starts. The list's distances and energies, per Gd, are from rougher runs with fewer k-points, on the structure relaxed from parallel spins. With the full k-points, and relaxed only where that promised a gain, this state lies 1.5 meV per Gd below parallel spins. Relaxing this order promised next to no gain, so its structure is the one to which the parallel start relaxed. The list leaves out further states, from −0.3 up."]}}